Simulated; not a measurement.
{"formula": "Y2Ga3Al", "space_group": "Cm", "property": "orbital make-up of the electronic states", "method": {"name": "r²SCAN, with Löwdin's projections of the states", "program": "our DFT code", "known_error": "In our tests on 61 crystals, our DFT code and VASP agreed within 0.05 eV on a centre and 1 point on a share nine times in ten, but another choice of orbitals often changes a share by 10 to 60% of itself, and typically moves a centre by 0.1 eV, or by 0.3 for an early metal's d and 0.7 for a metal's p."}, "notes": ["Our DFT code projects the states on free atoms' orbitals, made orthogonal by Löwdin's method, and our own script averages over energy, so counts and shares are approximate.", "A shell's centre is the mean energy of the middle 80% of its filled states, over all its element's atoms, and its marks are the means around their 10% and 90% points. Its count includes its share of the bonds, so a formally empty shell has one too.", "Energies are from the Fermi level, and states are counted down to −17 eV. A shell may have gaps between its marks, so its centre is a mean and needn't be a level. Weight in a distant band can pull a mark far out, and the centre too.", "Densities of states are of both spins, and are converged to about 5%, except beside narrow peaks and in dips. Those at the Fermi level are averaged over about 0.1 eV, so beside a steep edge they take in its tail.", "The rest of the states lies in shells that aren't named, such as most elements' outer s, or in no orbital, as between the atoms. Most metals' empty p shells aren't projected on, so their neighbours' counts and shares take in part of that weight.", "The d shell of Y is wide enough to take in part of the neighbours' states, so its weight in the filled states and at the Fermi level can be too high."], "structure": {"cell": {"a": 10.684, "b": 4.244, "c": 7.035, "beta": 130.19}, "sites": [["Y", "2a", 0, 0, 0], ["Y", "2a", 0.1192, 0, 0.6239], ["Ga", "2a", 0.3958, 0, 0.5966], ["Ga", "2a", 0.7176, 0, 0.4137], ["Ga", "2a", 0.7213, 0, 0.022], ["Al", "2a", 0.3953, 0, 0.206]], "relaxed_in": "r²SCAN", "starting_structure": "a calculated one from the Alexandria database"}, "values": {"filled_shells": {"Y 4d": {"electrons_per_atom": 2.2, "centre_eV": -2.02, "lower_mark_eV": -6.5, "upper_mark_eV": -0.2}, "Ga 4s": {"electrons_per_atom": 1.0, "centre_eV": -6.79, "lower_mark_eV": -9.3, "upper_mark_eV": -2.7}, "Ga 4p": {"electrons_per_atom": 2.2, "centre_eV": -2.95, "lower_mark_eV": -7.1, "upper_mark_eV": -0.8}, "Al 3p": {"electrons_per_atom": 2.1, "centre_eV": -3.09, "lower_mark_eV": -7.6, "upper_mark_eV": -0.7}}, "states_at_the_fermi_level_per_eV_per_atom": 0.5, "mean_states_per_eV_per_atom_in_ranges_from_the_fermi_level": {"−1.5 to 0 eV": 0.5, "−0.3 to 0 eV": 0.57, "0 to 0.3 eV": 0.45, "0 to 1.5 eV": 0.37}, "shares_at_the_fermi_level_percent": {"Y 4d": 61, "Ga 4p": 24, "Al 3p": 8, "Ga 4s": 3, "the rest": 5}, "states_at_the_fermi_level_per_eV_per_atom_of_its_element": {"Y 4d": 0.92, "Ga 4s": 0.025, "Ga 4p": 0.24, "Al 3p": 0.23}}, "ground_state": {"method": "r²SCAN", "program": "our DFT code", "energy_above_hull_meV_per_atom": 49, "magnetic_order": "none"}, "notes_on_the_results": {"notes": ["Within 1.5 eV of the Fermi level the density of states, per eV and atom and averaged over about 0.1 eV, is highest (0.59) at −0.15 eV. Within 1.5 eV of the Fermi level it is lowest (0.23) at +0.90 eV."]}, "run_times": {"this_property": ["Our DFT code, r²SCAN single point with density of states (6 atoms, 10×10×10 k-mesh, 17×17×17 k-mesh for the density of states): 66 s on 16 vCPUs (AMD EPYC)."]}}